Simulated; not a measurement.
{"formula": "SnS2", "space_group": "P-3m1", "property": "the gap in a hybrid that is tuned to an exact condition in this crystal", "method": {"name": "an optimally tuned hybrid, starting from the crystal as relaxed in r²SCAN+rVV10", "program": "Our DFT code; Quantum ESPRESSO 7.5 and the patched development version 8.0dev_s227 for the tuning; Wannier90 4.0.3", "run_in": "an optimally tuned hybrid with spin–orbit coupling", "in_general": "It is a PBE-based variant of Wing et al.'s hybrid (arXiv:2012.03278). Exact exchange has a share 1/ε∞ at long range. At short range it is tuned until removing an electron from a valence Wannier function costs its level's depth. Elements beyond Ni bring spin–orbit coupling. On 16 simple solids' measured cells, ours missed measured gaps by 0.13 eV on average, 0.4 at worst, allowing for omitted zero-point motion. Quantum ESPRESSO gives the energies, Wannier90 the function, pydefect the images' term and our DFT code the bands. Our own scripts find the share and the function's level and spread, and take spin–orbit coupling and off-mesh edges from a simpler hybrid.", "caveats": ["With r²SCAN's permittivity in place of a hybrid's, this version's gaps lay 0.1 eV under the published method's on average in 16 solids, and 0.3 eV under at most."]}, "notes": ["The crystal as relaxed in r²SCAN+rVV10 was calculated, with no atom moved, in a hybrid based on PBE whose share of exact exchange changes smoothly with the distance between electrons, from one value to another, and is half-way at 1.3 Å. That distance, set by a range parameter of 0.2 per bohr, is held fixed. Quantum ESPRESSO and Wannier90 tuned the share, and our DFT code gave the bands.", "The share at short range was tuned on a Wannier function of the topmost isolated valence bands (6 per formula unit), the one whose mean level was highest in a first trial. Its centre is at S, and its spread is 2.51 Å²."], "structure": {"cell": {"a": 3.661, "c": 5.965}, "sites": [["Sn", "1a", 0, 0, 0], ["S", "2d", "1/3", "2/3", 0.2455]], "relaxed_in": "r²SCAN+rVV10", "starting_structure": "a measured one from the Crystallography Open Database"}, "values": {"band_gap_by_the_optimally_tuned_hybrid_in_eV": 2.5, "excess_of_the_least_direct_gap_over_the_band_gap_by_the_optimally_tuned_hybrid_in_eV": 0.43, "tuned_share_of_exact_exchange_at_short_range_in_%": 21, "spread_of_the_Wannier_function_that_it's_tuned_on_in_Å²": 2.51}, "notes_on_the_results": {"notes": ["At long range the share is 14.9%, the inverse of the electronic permittivity, which by perturbation theory in r²SCAN is 6.72, the mean of the principal values 5.18, 7.49 and 7.49.", "In exact theory, taking an electron out of the highest filled level costs just that level's depth. A solid's bands are too spread out to show whether a hybrid obeys this, so it is asked of the function. In a cell of 42 atoms, with 0.31 eV added for the hole's periodic images, taking the electron out cost within 0.01 eV of the depth at a share of 21%, and 0.10 eV less than the depth at a share of 26%. A straight line through those gives the tuned share, 21.0%. An error of a tenth in the images' term would move that by 1.6 points.", "Band gap in the tuned hybrid, with spin–orbit coupling: 2.50 eV, indirect, from a point near k = (0.09, 0.09, 0) to a point near k = (0, 0.47, 0.31). The least direct gap is 2.94 eV, at a point near k = (0, 0.46, 0.24). Without the coupling the band gap is the same. Here k is in the reciprocal axes of the conventional cell."]}, "run_times": {"this_calculation": ["Our DFT code, r²SCAN DFPT permittivity and Born charges with their ground state (3 atoms, 243 k-points, 400-point k-mesh for the field's response in a reduced basis): 28 s on 4 vCPUs (AMD EPYC 9R45).", "pydefect, image-charge correction: 2 s on 4 vCPUs (AMD EPYC).", "Our DFT code, PBE-based global hybrid single point with band energies (3 atoms, 196 k-points, bands at 6 k-points): 16 s on 16 vCPUs (Intel Xeon).", "Our DFT code, range-separated hybrid single point (3 atoms, 196 k-points): 7 s on 16 vCPUs (Intel Xeon).", "Our DFT code, r²SCAN+SOC single point with band energies (3 atoms, 108 k-points, with a search for the band edges over many further k-points): 69 s on 4 vCPUs (Intel Xeon).", "Our DFT code, PBE-based global hybrid+SOC single point with band energies (3 atoms, 196 k-points, bands at 4 k-points): 2.5 min on 16 vCPUs (Intel Xeon)."]}}